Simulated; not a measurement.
{"formula": "K3(CO3)F", "space_group": "R-3c", "property": "band gap", "method": {"name": "HSE06, without phonons or spin–orbit coupling, but for the values that name the coupling", "program": "dft"}, "structure": {"cell": {"a": 7.421, "c": 16.106}, "sites": [["K", "18e", 0.4305, 0, 0.25], ["C", "6a", 0, 0, 0.25], ["O", "18e", 0.8254, 0, 0.25], ["F", "6b", 0, 0, 0]], "relaxed_in": "r²SCAN", "starting_structure": "a measured one from the Crystallography Open Database"}, "values": {"band_gap_eV": 5.87, "gap_type": "direct", "valence_top_at": "Γ", "conduction_bottom_at": "Γ", "least_direct_gap_eV": 5.87, "band_gap_with_spin_orbit_eV": 5.87}, "ground_state": {"method": "r²SCAN", "program": "dft", "energy_above_hull_meV_per_atom": 3, "band_gap_eV": 4.68, "magnetic_order": "none"}, "notes_on_the_results": {"notes": ["Spin–orbit coupling doesn't change the gap in r²SCAN on this structure, and so is taken not to change HSE06's."], "on_the_method": {"known_error": "In our tests on crystals other than halides to which it gave 4 to 6 eV, HSE06 missed 14 measured band gaps by 0.4 eV on average, nearly always too narrow, and 28 edges of absorption by as much, either way."}}, "run_times": {"this_property": ["HSE06 single point with band energies (16 atoms, 3×3×3 k-mesh, bands at 3 k-points): 14 s on 16 vCPUs (AMD EPYC).", "r²SCAN+SOC single point with band energies (16 atoms, 50 k-points, with a search for the band edges over many further k-points): 12 s on 16 vCPUs (AMD EPYC).", "Together these used 6.9 vCPU-minutes.", "Of these, the runs added for a study of the band edges with spin–orbit coupling (methods run: r²SCAN+SOC) used 3.2 vCPU-minutes.", "A calculation may also rest on runs that weren't added for it."]}}